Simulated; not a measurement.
{"formula": "La3Ag3Ga", "space_group": "C2/m", "property": "relaxed structure and formation energy", "method": {"name": "r²SCAN", "program": "dft", "known_error": "On alloys and other crystals with few anions or none in our tests, it missed measured formation enthalpies by 0.05 eV per atom and volumes by 1.5% on average. Its competing phases and elements may have used any of our builds. Put on one zero, their energies agreed within 0.13 meV per atom in nine of ten, but about one magnetic run in fifty ended in another state."}, "notes": ["A learned potential took the relaxation's first steps, and DFT finished it. No distortion of lower symmetry was looked for, except any that an order of spins or orbitals brings, so the crystal may be unstable against one.", "The hull is built from a list of measured and predicted phases of these elements, in the same method. Most of those were relaxed by a learned potential and then loosely by DFT, which in a few left the potential's cell as it was.", "In our tests the cohesive energies of 22 transition metals missed by 0.4 eV per atom on average, and a compound carries its elements' errors in proportion.", "The states at the Fermi level are averaged over about 0.1 eV.", "A label such as La1 counts that element's sites, in the structure's order.", "The formation energy is relative to double hcp La, fcc Ag and α-Ga.", "Our list of phases has no other structure of this formula, so none was compared."], "caution": "Some of these results are doubtful; see the notes after them.", "values": {"formation_energy_eV_per_atom": -0.348, "energy_above_hull_meV_per_atom": 55, "cohesive_energy_eV_per_atom": 3.67, "band_gap_eV": 0.0, "states_at_fermi_level_per_eV_per_atom": 0.87, "unenhanced_sommerfeld_coefficient_mJ_per_K2_per_mol_of_atoms": 2.05, "density_g_per_cm3": 7.14, "volume_Å3_per_atom": 26.92, "magnetic_order": "ferromagnetic", "kind_of_order_is_decided_in_this_method": false, "net_moment_μB_per_formula_unit": 0.44, "dimensions_of_bonding": 3, "is_polar": false, "nearest_neighbours_Å": {"Ag–Ga": 2.64, "Ag–Ag": 2.85, "La–Ag": 3.17}, "neighbours": {"La1": "7 Ag at 3.18 to 3.39 Å, 4 Ga (2 at 3.21, 1 at 3.26 and 1 at 3.46 Å) and 4 La (1 at 3.80, 1 at 3.90 and 2 at 4.08 Å)", "La2": "7 Ag (1 at 3.17, 2 at 3.27 and 4 at 3.36 Å) and 6 La at 3.92 to 4.15 Å", "La3": "6 Ag at 3.19 to 3.42 Å, 2 Ga at 3.30 Å and 6 La at 3.90 to 4.08 Å", "Ag1": "3 Ga (2 at 2.64 and 1 at 3.10 Å), 1 Ag at 2.89 Å and 6 La at 3.18 to 3.39 Å", "Ag2": "2 Ag at 2.85 and 2.87 Å (112° apart) and 7 La at 3.17 to 3.42 Å", "Ag3": "1 Ga at 2.75 Å, 1 Ag at 2.85 Å (Ga–Ag–Ag 114°) and 7 La at 3.19 to 3.38 Å", "Ga": "4 Ag (2 at 2.64, 1 at 2.75 and 1 at 3.10 Å) and 6 La at 3.21 to 3.46 Å"}, "lowest_mixture_of_other_formulas": [{"formula": "LaAg2", "space_group": "Imma", "share_of_atoms": 0.429, "formation_energy_eV_per_atom": -0.3, "structure_is_from": "the Materials Project"}, {"formula": "LaGa", "space_group": "Cmcm", "share_of_atoms": 0.286, "formation_energy_eV_per_atom": -0.69, "structure_is_from": "the Materials Project"}, {"formula": "LaAg", "space_group": "Pnma", "share_of_atoms": 0.286, "formation_energy_eV_per_atom": -0.268, "structure_is_by_analogy": true}], "energy_above_that_mixture_meV_per_atom": 55}, "structure": {"cell": {"a": 11.073, "b": 4.507, "c": 15.912, "beta": 108.32}, "sites": [["La", "4i", 0.0483, 0, 0.3954], ["La", "4i", 0.1017, 0, 0.9189], ["La", "4i", 0.2572, 0, 0.2382], ["Ag", "4i", 0.3637, 0, 0.4572], ["Ag", "4i", 0.3898, 0, 0.9228], ["Ag", "4i", 0.455, 0, 0.7633], ["Ga", "4i", 0.2492, 0, 0.612]], "relaxed_in": "r²SCAN", "before_relaxation": {"source": "a calculated one from the Alexandria database", "space_group": "C2/m", "cell": {"a": 11.088, "b": 4.502, "c": 15.936, "beta": 107.88}, "sites": [["La", "4i", 0.0399, 0, 0.3918], ["La", "4i", 0.102, 0, 0.9187], ["La", "4i", 0.2516, 0, 0.2385], ["Ag", "4i", 0.3605, 0, 0.4607], ["Ag", "4i", 0.3886, 0, 0.9227], ["Ag", "4i", 0.462, 0, 0.7643], ["Ga", "4i", 0.2535, 0, 0.6117]]}}, "notes_on_the_results": {"notes": ["The magnetic order is undecided, since a rougher run with opposed spins, which are slight within the atomic spheres, ended near or below parallel spins and wasn't followed up. DFT often gives a metal weak moments that the real one lacks, so this one's may not be real."]}, "run_times": {"relaxation_and_ground_state": ["The learned potential PET-MAD, first guess at the structure, which DFT may not use (14 atoms): 12 s on 4 vCPUs (AMD EPYC).", "r²SCAN single point (14 atoms, 36 k-points, spin-polarised): 87 s on 4 vCPUs (Intel Xeon).", "r²SCAN single point, 12 runs: from 5 s (14 atoms, 120 k-points, light settings) to 2.2 min (28 atoms, 60 k-points, spin-polarised, light settings) on 16 vCPUs, summing to 10 min.", "r²SCAN relaxation, 3 runs (14 atoms): from 17 s (120 k-points, 5 steps) to 2.0 min (288 k-points, 5 steps) on 16 vCPUs, summing to 3.2 min.", "r²SCAN single point with band energies (14 atoms, 288 k-points, bands at 215 k-points, spin-polarised): 90 s on 16 vCPUs (AMD EPYC).", "Together these used 4.1 vCPU-hours."]}}